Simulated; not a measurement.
{"formula": "Bi3TiO7", "space_group": "C222_1", "property": "surface energy and work function", "of": {"face": "(1 1 0)", "terminations": ["O, with O at 0.14 Å and 2 O at 0.35 Å beneath it as cut", "O, with O at 0.18 Å and O at 0.30 Å beneath it as cut"]}, "method": {"name": "r²SCAN on a slab", "program": "dft", "known_error": "In our r²SCAN tests on four faces of Fe and Ni, work functions were 0.25 to 1.0 eV too low, and Fe's mean surface energy matched measurement; other magnets' are untested."}, "notes": ["The slab was started in the crystal's magnetic order, and no other was tried at the face.", "The surface stress is rough: in our test on one face of a metal, it went from 0.8 to 1.9 N/m with the mesh and the thickness.", "The cut breaks 8.1 Bi–O (2.22 to 2.62 Å) and 4.1 Ti–O (1.88 to 2.13 Å) bonds per nm², for the two new faces together.", "The slab's two sides differ, so its energy and stress are their means, and any pair of numbers is in the order of the terminations.", "The slab is bare and stoichiometric. A learned potential (PET-OMat) chose its cut and starting positions, from which r²SCAN relaxed it, with its middle held. A reconstruction may have been missed, and no other thickness was tried.", "The values leave out spin–orbit coupling.", "The remaining notes are on the crystal's structure and ground state.", "Without a U, r²SCAN can turn an insulating oxide or halide with moments into a metal.", "r²SCAN can give a metal moments that are too large, or that the real one lacks, and can choose the wrong order."], "caution": "Some of these results are doubtful; see the notes after them.", "values": {"mean_surface_energy_J_per_m2": 0.41, "work_function_eV": [6.54, 5.16], "mean_tensile_surface_stress_averaged_over_directions_N_per_m": 1.4, "outer_atoms_move_out_from_slab_middle_A": [{"O": -0.41}, {"O": -0.37}]}, "structure": {"cell": {"a": 7.759, "b": 10.573, "c": 7.514}, "sites": [["Bi", "4a", 0.0512, 0, 0], ["Bi", "8c", 0.2344, 0.2649, 0.7602], ["Ti", "4a", 0.5126, 0, 0], ["O", "4b", 0, 0.1411, 0.25], ["O", "4b", 0, 0.5575, 0.25], ["O", "4b", 0, 0.8559, 0.25], ["O", "8c", 0.17, 0.3685, 0.0464], ["O", "8c", 0.2055, 0.3813, 0.4634]], "relaxed_in": "r²SCAN", "starting_structure": "a calculated one from the Alexandria database", "slab": {"atoms": 44, "thickness_A": 12.5, "surface_cell": {"a": 6.56, "b": 7.51, "gamma": 90.0}}}, "ground_state": {"method": "r²SCAN", "program": "dft", "energy_above_hull_meV_per_atom": 68, "magnetic_order": "ferromagnetic", "kind_of_order_is_decided_in_this_method": false}, "notes_on_the_results": {"notes": ["Relaxed in a learned potential, the crystal itself gains a little by distorting, which may have lowered this surface energy by up to 0.04 J/m².", "Another cut of this face, which the learned potential puts about as low or lower, wasn't calculated to the end or failed a check.", "The remaining notes are on the crystal's structure and ground state.", "The magnetic order is undecided, since the lowest states are too close to rank with confidence.", "The ground state's Fermi level lies about 0.4 eV below a gap of about 2.1 eV, with 2 holes between them for every 22 atoms."]}, "run_times": {"this_property": ["The learned potential PET-OMat, first guess at the structure, which DFT may not use (22 atoms): 8 s on 4 vCPUs (Intel Xeon).", "The learned potential PET-OMat, screening and relaxations of candidate slabs, 4 runs: from 97 s (at most 96 atoms, 1 face) to 7.6 min (at most 96 atoms, 13 faces) on 16 vCPUs (AMD EPYC), summing to 18 min.", "r²SCAN relaxation in a fixed cell, 6 runs (spin-polarised, cell with vacuum): from 6.1 min (66 atoms, 24 k-points, 9 steps) to 34 min (88 atoms, 15 k-points, 27 steps) on 16 vCPUs (AMD EPYC), summing to 70 min.", "r²SCAN single point, 14 runs: from 39 s (22 atoms, 9×9×9 k-mesh) to 15 min (88 atoms, 40 k-points, spin-polarised, cell with vacuum) on 16 vCPUs (AMD EPYC), summing to 75 min.", "Together these used 44 vCPU-hours.", "These runs were for 5 cuts of its faces together."]}}